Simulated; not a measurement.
{"formula": "ErGa3", "space_group": "Pm-3m", "property": "plasma frequency and Fermi velocity", "method": {"name": "r²SCAN", "program": "Our DFT code and BoltzTraP2 26.3.1", "known_error": "In our tests on 28 metals, its plasma frequencies missed the measured ones by 13% in the median and were mostly too high, most of all in the magnets Fe and FeSn, at 1.7 and 2.6 times the measured."}, "notes": ["BoltzTraP2 interpolated the bands from 1632 irreducible k-points. The sums over the Fermi surface are at 300 K, without spin–orbit coupling. The plasma frequency is Drude's, unscreened. All electrons are taken to have one mean free path λ, which isn't calculated. Correlations that make electrons heavier are left out.", "The remaining notes are on the crystal's structure and ground state.", "A real form can lie above another if it is made at high pressure or temperature. DFT can also misrank two forms, as r²SCAN puts rutile above anatase, and hcp Co above bcc.", "Er is calculated as trivalent, with its 4f electrons held in the core, so their moment and levels are left out. Its PAW file is pslibrary's, regenerated with an added f projector that was set by agreement with VASP."], "caution": "The crystal's structure or ground state is in some doubt; see the notes after the results.", "structure": {"cell": {"a": 4.204}, "sites": [["Er", "1a", 0, 0, 0], ["Ga", "3c", 0, 0.5, 0.5]], "relaxed_in": "r²SCAN", "starting_structure": "a measured one from the Crystallography Open Database"}, "values": {"plasma_frequency_eV": 7.35, "rms_fermi_velocity_1e5_m_per_s": 9.52, "resistivity_times_mean_free_path_1e-16_ohm_m2": 9.38}, "ground_state": {"method": "r²SCAN", "program": "our DFT code", "energy_above_hull_meV_per_atom": 16, "magnetic_order_without_4f_moments": "none"}, "notes_on_the_results": {"notes": ["On their own k-mesh, these sums have 0.42 states per eV and atom at the Fermi level.", "The remaining notes are on the crystal's structure and ground state.", "The crystal lies 16 meV per atom above another structure of this formula, one built by analogy with a form of DyGa₃, in space group P6_3/mmc."]}, "run_times": {"this_property": ["Our DFT code, r²SCAN single point with band energies, 8 runs (4 atoms, 686 k-points): from 7 s (bands at 56 k-points) to 15 s (bands at 650 k-points) on 4 vCPUs (AMD EPYC), summing to 89 s.", "Our DFT code, r²SCAN single point with band energies (4 atoms, 686 k-points, bands at 1,632 k-points): 12 s on 16 vCPUs (AMD EPYC).", "BoltzTraP2, band interpolation and Boltzmann transport, 5 runs (4 atoms, 3 bands): from 8 s (110 irreducible k-points) to 39 s (1,632 irreducible k-points) on 4 vCPUs (Intel Xeon), summing to 79 s.", "Together these used 14 vCPU-minutes."]}}